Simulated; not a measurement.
{"formula": "Mg4Ir2GaSi", "space_group": "P-6m2", "property": "optical response and colour of a metal", "method": {"name": "r²SCAN", "program": "dft", "known_error": "In our tests on 21 metals, its reflectance near 633 nm missed the measured one by 4 percentage points in the median, but by 19 to 28 in copper, TiN and AuAl₂, and in an earlier test by 38 in VN."}, "notes": ["The spectrum is that of independent particles, without local fields or spin–orbit coupling. The free electrons' damping isn't calculated, but taken as 0.1 eV. The transitions between bands are smeared by 0.1 eV, and their lifetimes, which would smooth peaks and dips, are left out.", "A reflectance is a flat surface's at normal incidence, and the colour is that of its mirror reflection in daylight. They and ε are means over polarisations. The film is free-standing and has that mean ε, and the sunlight is AM1.5G. The sphere is far smaller than the wavelength, and a value for a range is a mean over photon energy. The dip is the lowest clear local minimum from 390 to 750 nm, and its place is only rough.", "The lowest plasmon is taken as the first energy at which ε₁ rises through zero with an ε₂ under 2, or under 5 if that zero is sharp. The strongest peak of energy loss can lie far higher. Over 8 eV ε₁ often grazes zero, so the plasmon can be many eV wide, and another zero could have counted. Its energy hasn't been tested against measurement."], "structure": {"cell": {"a": 4.228, "c": 8.808}, "sites": [["Mg", "2g", 0, 0, 0.3326], ["Mg", "2h", "1/3", "2/3", 0.167], ["Ir", "1a", 0, 0, 0], ["Ir", "1d", "1/3", "2/3", 0.5], ["Ga", "1e", "2/3", "1/3", 0], ["Si", "1f", "2/3", "1/3", 0.5]], "relaxed_in": "r²SCAN", "starting_structure": "a calculated one from the Open Quantum Materials Database"}, "values": {"unscreened_plasma_energy_of_free_electrons_eV": 5.21, "least_unscreened_plasma_energy_over_polarisations_eV": 2.21, "polarisation_of_plasmon_and_onset": "across c", "lowest_plasmon_eV": 16.11, "interband_onset_eV": null, "reflectance_percent": {"450 nm": 48, "550 nm": 52, "633 nm": 49, "650 nm": 48}, "permittivity_at_633_nm": {"ε1": 2.6, "ε2": 15}, "dip_in_reflectance": {"wavelength_nm": 660, "reflectance_percent": 48}, "interband_ε2": {"0.5 eV": 12, "0.75 eV": 9.1, "1 eV": 13, "1.25 eV": 11, "1.5 eV": 13, "2 eV": 15, "3 eV": 8.5, "5 eV": 8.3}, "colour_CIELAB": {"L*": 77, "a*": -2, "b*": 3, "C*": 3}, "sunlight_absorbed_by_an_opaque_piece_percent": 47, "daylight_through_a_10_nm_film_percent": 31, "width_of_hyperbolic_range_eV": 0.0, "absorption_of_a_small_sphere_in_water_um2_per_um3": {"400 to 700 nm": 16, "700 to 1350 nm": 5.8}, "mean_interband_ε2_from_800_to_2500_nm": 11}, "ground_state": {"method": "r²SCAN", "program": "dft", "energy_above_hull_meV_per_atom": 17, "magnetic_order": "none"}, "notes_on_the_results": {"notes": ["The free electrons' plasma energy is 5.21 eV (6.2 across c and 2.2 along c). The plasmon is given for light polarised across c, where the crystal conducts best. That polarisation's ε₁ first rises through zero at 3.75 eV, but with an ε₂ of 5.0 that is too damped to count as a plasmon. With such a loss a zero counts only if its width is under a fifth of its energy, and this one's width is 1.11 eV. The lowest zero that is sharp, or has little loss, is the plasmon at 16.11 eV.", "Up to 8 eV, the mean ε₂ of the transitions between bands has local peaks of 17 at 1.6 eV and 9.6 at 4.2 eV. For light polarised across c, the ε₂ of the transitions between bands is already over 1 at 0.3 eV, the lowest energy that is looked at, so no onset is given. A clear window, in which it stays under 1 just above the plasmon, is looked for only where the plasmon lies under 5 eV.", "At 633 nm, by axis, ε is −2.7 + 19i across c and 13 + 5.9i along c. Depending on the polarisation, it reflects 56% across c and 35% along c, a contrast of 20 points by the unrounded values.", "Between 0.5 and 5 eV, a small sphere of it in water absorbs with its most prominent peak at 3.60 eV, where its cross-section for each volume is 49 μm² per μm³ and ε is −1.5 + 5.3i for the polarisation that absorbs most. The sphere's plasmon needs ε₁ near −3.5 and a small ε₂.", "From 0.67 eV to 3.75 eV, ε₁ is negative for one polarisation and positive for another, and that is the widest of several such stretches. But to count as hyperbolic it has to be larger in size than ε₂ in both, and no such range is 0.05 eV wide. Within that stretch it comes nearest at 0.84 eV, where ε is −35 + 21i across c and 6.8 + 7.9i along c."]}, "run_times": {"this_property": ["r²SCAN single point with independent-particle optics (8 atoms, 500 k-points, 98 bands, k·p interpolation between the k-points): 67 s on 4 vCPUs (AMD EPYC)."]}}